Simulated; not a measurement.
{"formula": "BaAg2SnS4", "space_group": "I222", "property": "band gap's change with temperature", "method": {"name": "the non-adiabatic theory of Allen, Heine and Cardona, with r²SCAN's electrons and harmonic phonons from displaced atoms in a supercell, and a learned potential's thermal expansion", "program": "VASP 6.6.1, with our DFT code for the Born charges, the electronic permittivity and the expansion's effect on the gap; UPET 0.3.1 for the learned potentials; phonopy 4.13.0 to test the phonons; and our own scripts for the force constants, the longest polar waves, Fröhlich's estimate and the expansion", "known_error": "In our tests on tetrahedral group IV, III–V and II–VI semiconductors, 12 slopes near 300 K were typically 12% off measurement, mostly too gentle, and 15 zero-point shifts 40% off (most against the values in Miglio et al., arXiv:2011.12765), mostly too large in size, but other crystals may err far more: in LiH the method missed nearly all of the gap's measured fall from 0 to 300 K."}, "notes": ["Each shift, and each change of the cell, is from the static crystal, whose atoms are at rest. A band edge's shift is positive upward in energy. The edges' wave vectors are the ground state's, and a real or warm crystal may order its valleys otherwise. Excitons, spin–orbit coupling and the phonons' anharmonicity are left out.", "The thermal expansion is by the quasi-harmonic approximation to first order, in the learned potential PET-OMAD, on a structure that the potential relaxed and DFT didn't. Its strains are put on the cell that is given, and DFT gives their effect on the gap.", "Such potentials' expansions are typically 10 to 20% off measurement, and sometimes far more, and they often err on which axis expands more.", "The phonons were calculated in one supercell, of 64 atoms and with one wave vector for its electrons, and interpolated to a mesh of 12×12×12, with a correction for longer polar waves.", "A broadening of the levels by 20 meV leaves the polar phonons' part of the slope unsure by about 20%, and usually too steep.", "The interpolation has the atoms' dipoles but not their quadrupoles, which overstates the piezoelectric coupling to sound, and can steepen the gap's fall by a few hundredths of a meV/K.", "Fröhlich's binding, αħω, is what the field of the polar phonons alone would give a carrier at its band edge, and is only for comparison. Its mass is the square of the mean of √m over directions and over the edge's bands, a polar phonon's energy from the edge.", "A band edge's k is in the reciprocal vectors of the cell that is given.", "The gap at 300 K is the ground state's gap without spin–orbit coupling plus the shift, so it has that gap's error.", "The remaining notes are on the crystal's structure and ground state.", "r²SCAN puts Cu's and Ag's filled d levels too high, so such a compound's gap is typically 0.6 to 1.1 eV too narrow, and can close."], "caution": "Some of these results are doubtful; see the notes after them.", "values": {"slope_at_300_K_meV_per_K": -0.24, "zero_point_shift_meV": -96, "shift_at_300_K_meV": -135, "change_from_0_to_300_K_meV": -39, "band_gap_at_300_K_in_r²SCAN_eV": 0.68, "by_vibrations_at_a_fixed_lattice": {"slope_at_300_K_meV_per_K": -0.31, "zero_point_shift_meV": -96, "shift_at_300_K_meV": -154}, "by_thermal_expansion": {"slope_at_300_K_meV_per_K": 0.07, "zero_point_shift_meV": 0, "shift_at_300_K_meV": 19}, "valence_edge_at_a_fixed_lattice": {"at": "the zone-boundary point k = (0, 0, 1)", "slope_at_300_K_meV_per_K": -0.14, "zero_point_shift_meV": 27, "shift_at_300_K_meV": -16}, "conduction_edge_at_a_fixed_lattice": {"at": "Γ", "slope_at_300_K_meV_per_K": -0.45, "zero_point_shift_meV": -68, "shift_at_300_K_meV": -170}, "frohlich_coupling": {"hole": 1.5, "electron": 1.3}, "frohlich_binding_meV": {"hole": 33, "electron": 27}, "frohlich_mass_m_e": {"hole": 0.48, "electron": 0.32}, "mean_electronic_permittivity": 6.0, "mean_static_permittivity": 12.1, "mean_polar_phonon_meV": 22, "mean_phonon_meV": 19, "rms_displacement_along_one_axis_pm": {"S": {"0 K": 5.7, "300 K": 11.9}, "Ag": {"0 K": 5.4, "300 K": 16.6}, "Sn": {"0 K": 4.0, "300 K": 10.5}, "Ba": {"0 K": 4.4, "300 K": 12.2}}, "volume_change_in_a_learned_potential_percent": {"0 K": 0.32, "300 K": 1.23}, "axes_change_at_300_K_in_a_learned_potential_percent": {"a": 0.27, "b": 0.57, "c": 0.39}}, "measured": ["Measured: band gap 1.77 eV (orthorhombic, single crystal).", "Measured: band gap 1.77 eV (powder, UV-Vis-NIR diffuse reflectance).", "Measured: band gap 1.88 eV (orthorhombic, single crystal)."], "structure": {"cell": {"a": 6.862, "b": 7.232, "c": 8.188}, "sites": [["Ag", "4i", 0, 0, 0.3134], ["Ba", "2b", 0.5, 0, 0], ["Sn", "2d", 0, 0.5, 0], ["S", "8k", 0.2031, 0.3088, 0.1701]], "relaxed_in": "r²SCAN", "starting_structure": "a measured one from the Crystallography Open Database"}, "ground_state": {"method": "r²SCAN", "program": "our DFT code", "energy_above_hull_meV_per_atom": 0, "band_gap_eV": 0.82, "band_gap_with_spin_orbit_eV": 0.81, "magnetic_order": "none"}, "notes_on_the_results": {"notes": ["A second learned potential, PET-MAD, gives its own expansion, likewise of a structure that it relaxed, which moves the gap by +4 meV at 0 K and +34 meV at 300 K, with a slope of +0.115 meV/K.", "Halving that mesh moves the shifts at 0 and 300 K by 32 and 11 meV, and the slope by 0.10 meV/K, so they are rough.", "In VASP's runs for the vibrations, the gap between the wave vectors of the ground state's edges is 0.82 eV before any shift.", "The real gap of some compounds of Ag or divalent Sn widens with warming. If this is such a crystal, even the slope's sign may be wrong. After our tests, and with our DFT code, this method gave PbTe +0.03 meV/K in all and −0.08 at a fixed lattice, against a measured +0.3 to +0.5 (quoted in arXiv:1809.02643)."]}, "run_times": {"this_property": ["Our DFT code, r²SCAN single point, 8 runs (8 atoms): from 8 s to 13 s (both of those: 192 k-points) on 4 vCPUs, summing to 82 s.", "Our DFT code, r²SCAN DFPT permittivity and Born charges with their ground state (8 atoms, 5×5×5 k-mesh, further k-points of its own for the field's response): 17 s on 16 vCPUs (AMD EPYC).", "The learned potential PET-OMAD, relaxation, and quasi-harmonic phonons in supercells (8-atom unit cell): 1.8 min on 4 vCPUs (Intel Xeon).", "Our DFT code, r²SCAN single point with band energies, 7 runs (8 atoms, bands at 37 k-points): from 11 s (5×5×5 k-mesh) to 14 s (108 k-points) on 4 vCPUs, summing to 89 s.", "The learned potential PET-MAD, relaxation, and quasi-harmonic phonons in supercells (8-atom unit cell): 2.2 min on 4 vCPUs (Intel Xeon)."]}}